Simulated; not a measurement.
{"series": "β-Hydride elimination from OMe in Si(OMe)Z3, in the gas", "what_changes": "the ligand Z, which stays", "about": "These values are gathered from the members' own records, and the series may have further members that aren't given here. A pair of members is compared in the methods that have both. The methods disagree on it if two put it in opposite orders, each by more than any stated margin, and it's otherwise too close to tell if one is within that margin. Signs are counted likewise. A percentage is null where the mean size is within the margin. Agreement between methods doesn't show that they're right.", "quantities": [{"quantity": "the reaction's enthalpy at 298 K, in kJ/mol", "methods_and_checks": ["Single points, in Gaussian bases, on PBE0-D3(BJ) structures, with shared vibrational and spin–orbit terms. CCSD(T) is in a triple-zeta basis, with MP2's correction to quadruple zeta. A member may never have been made. The check that follows covers only the members that are marked as within it. On 16 measured enthalpies of reductive elimination (of H2, CH4, SiH4 or a halogen, mostly from groups 13 and 14), ωB97M-V is off by a mean of 11 kJ/mol (3.7%), and passes the marks that were set beforehand."], "members": [{"member": "SiH3(OMe) (Z = H)", "ωB97M-V": 169.3, "PBE0-D3(BJ)": 174.0, "r²SCAN-D4": 173.1, "ωB97M(2)": 166.9, "CCSD(T)": 167.0}, {"member": "SiMe3(OMe) (Z = Me)", "ωB97M-V": 191.9, "PBE0-D3(BJ)": 195.4, "r²SCAN-D4": 196.1, "ωB97M(2)": 188.4, "CCSD(T)": 188.8}, {"member": "SiF3(OMe) (Z = F)", "ωB97M-V": 199.4, "PBE0-D3(BJ)": 204.8, "r²SCAN-D4": 206.4, "ωB97M(2)": 195.2, "CCSD(T)": 197.8}, {"member": "SiCl3(OMe) (Z = Cl)", "ωB97M-V": 199.6, "PBE0-D3(BJ)": 203.0, "r²SCAN-D4": 204.6, "ωB97M(2)": 197.4, "CCSD(T)": 197.0}, {"member": "Si(NMe2)3(OMe) (Z = NMe2, dimethylamido)", "ωB97M-V": 207.6, "PBE0-D3(BJ)": 209.5, "r²SCAN-D4": 211.1, "ωB97M(2)": 202.7, "CCSD(T)": 204.2}, {"member": "Si(OMe)4 (Z = OMe, methoxo)", "ωB97M-V": 207.7, "PBE0-D3(BJ)": 211.4, "r²SCAN-D4": 212.8, "ωB97M(2)": 203.6, "CCSD(T)": 205.7}], "agreement": {"margin": 4.0, "all methods": {"on_each_member's_sign": {"agree": 6, "disagree": 0}, "on_each_pair's_order": {"agree": 13, "disagree": 0, "too_close_to_tell": 2}}, "PBE0-D3(BJ) against ωB97M-V": {"on_each_member's_sign": {"agree": 6, "disagree": 0}, "on_each_pair's_order": {"agree": 13, "disagree": 0, "too_close_to_tell": 2}, "mean_difference": 3.77, "mean_absolute_difference_as_percent_of_the_mean_size": 1.9, "mean_absolute_difference_in_changes_between_members_as_percent_of_their_mean_size": 9.0}, "r²SCAN-D4 against ωB97M-V": {"on_each_member's_sign": {"agree": 6, "disagree": 0}, "on_each_pair's_order": {"agree": 13, "disagree": 0, "too_close_to_tell": 2}, "mean_difference": 4.77, "mean_absolute_difference_as_percent_of_the_mean_size": 2.4, "mean_absolute_difference_in_changes_between_members_as_percent_of_their_mean_size": 9.3}, "ωB97M(2) against ωB97M-V": {"on_each_member's_sign": {"agree": 6, "disagree": 0}, "on_each_pair's_order": {"agree": 13, "disagree": 0, "too_close_to_tell": 2}, "mean_difference": -3.55, "mean_absolute_difference_as_percent_of_the_mean_size": 1.8, "mean_absolute_difference_in_changes_between_members_as_percent_of_their_mean_size": 8.1}, "CCSD(T) against ωB97M-V": {"on_each_member's_sign": {"agree": 6, "disagree": 0}, "on_each_pair's_order": {"agree": 13, "disagree": 0, "too_close_to_tell": 2}, "mean_difference": -2.5, "mean_absolute_difference_as_percent_of_the_mean_size": 1.3, "mean_absolute_difference_in_changes_between_members_as_percent_of_their_mean_size": 5.3}}}, {"quantity": "the saddle point's enthalpy over the separate reactants at 298 K, in kJ/mol", "methods_and_checks": ["Single points, in Gaussian bases, on PBE0-D3(BJ) structures, with shared vibrational and spin–orbit terms. CCSD(T) is in a triple-zeta basis, with MP2's correction to quadruple zeta. A member may never have been made. The check that follows covers only the members that are marked as within it. A check on 9 measured activation energies (of β-hydride elimination from alkyls of B, Al and Ga, and of the decay of SiH4, Si2H6 and GeH4) missed its marks, as only 5 gave a saddle in PBE0. With ωB97M-V added for such saddles, 9 of the same cases give one, and ωB97M-V is off by a mean of 10 kJ/mol (6.3%), and most on Si2H6, whose saddle lies under its products. Its changes between like molecules are 83% off, and too few are clear for a verdict."], "members": [{"member": "SiH3(OMe) (Z = H)", "ωB97M-V": 307.3, "PBE0-D3(BJ)": 295.4, "r²SCAN-D4": 293.0, "ωB97M(2)": 312.8, "CCSD(T)": 315.6}, {"member": "SiMe3(OMe) (Z = Me)", "ωB97M-V": 311.8, "PBE0-D3(BJ)": 300.4, "r²SCAN-D4": 296.1, "ωB97M(2)": 315.6, "CCSD(T)": 319.1}, {"member": "SiF3(OMe) (Z = F)", "ωB97M-V": 334.0, "PBE0-D3(BJ)": 326.4, "r²SCAN-D4": 319.9, "ωB97M(2)": 339.5, "CCSD(T)": 345.9}, {"member": "SiCl3(OMe) (Z = Cl)", "ωB97M-V": 338.6, "PBE0-D3(BJ)": 327.2, "r²SCAN-D4": 323.9, "ωB97M(2)": 343.4, "CCSD(T)": 346.3}, {"member": "Si(NMe2)3(OMe) (Z = NMe2, dimethylamido)", "ωB97M-V": 312.5, "PBE0-D3(BJ)": 299.8, "r²SCAN-D4": 293.6, "ωB97M(2)": 313.1, "CCSD(T)": 316.9}, {"member": "Si(OMe)4 (Z = OMe, methoxo)", "ωB97M-V": 320.6, "PBE0-D3(BJ)": 310.5, "r²SCAN-D4": 305.2, "ωB97M(2)": 323.9, "CCSD(T)": 327.9}], "agreement": {"margin": 4.0, "all methods": {"on_each_member's_sign": {"agree": 6, "disagree": 0}, "on_each_pair's_order": {"agree": 11, "disagree": 0, "too_close_to_tell": 4}}, "PBE0-D3(BJ) against ωB97M-V": {"on_each_member's_sign": {"agree": 6, "disagree": 0}, "on_each_pair's_order": {"agree": 13, "disagree": 0, "too_close_to_tell": 2}, "mean_difference": -10.9, "mean_absolute_difference_as_percent_of_the_mean_size": 3.4, "mean_absolute_difference_in_changes_between_members_as_percent_of_their_mean_size": 13.4}, "r²SCAN-D4 against ωB97M-V": {"on_each_member's_sign": {"agree": 6, "disagree": 0}, "on_each_pair's_order": {"agree": 11, "disagree": 0, "too_close_to_tell": 4}, "mean_difference": -15.5, "mean_absolute_difference_as_percent_of_the_mean_size": 4.8, "mean_absolute_difference_in_changes_between_members_as_percent_of_their_mean_size": 12.5}, "ωB97M(2) against ωB97M-V": {"on_each_member's_sign": {"agree": 6, "disagree": 0}, "on_each_pair's_order": {"agree": 11, "disagree": 0, "too_close_to_tell": 4}, "mean_difference": 3.92, "mean_absolute_difference_as_percent_of_the_mean_size": 1.2, "mean_absolute_difference_in_changes_between_members_as_percent_of_their_mean_size": 13.9}, "CCSD(T) against ωB97M-V": {"on_each_member's_sign": {"agree": 6, "disagree": 0}, "on_each_pair's_order": {"agree": 11, "disagree": 0, "too_close_to_tell": 4}, "mean_difference": 7.82, "mean_absolute_difference_as_percent_of_the_mean_size": 2.4, "mean_absolute_difference_in_changes_between_members_as_percent_of_their_mean_size": 17.7}}}]}